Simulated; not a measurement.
{"formula": "Bi2NiMnO6", "space_group": "P2_1/c", "property": "band gap", "method": {"name": "HSE06, without phonons or spin–orbit coupling, but for the values that name the coupling", "program": "dft", "known_error": "In our tests on 44 magnetic insulators of 3d metals, HSE06 missed the measured gap, mostly an edge of absorption, by 0.7 eV on average, and was usually too wide."}, "notes": ["The least direct gap is taken within one spin.", "HSE06's band edges were sought on its k-mesh, at points where the ground state's bands lie at or near their edges, and where its own levels pointed to a narrower gap. So a place that symmetry doesn't fix is usually taken from those bands, and is only rough.", "That is with the moments along c, and is only an estimate, since a magnet's band edges may be other states in the two methods.", "Coordinates of k are in the reciprocal axes of the conventional cell.", "The remaining notes are on the crystal's structure and ground state.", "r²SCAN+U can choose the wrong magnetic order, or give one to a crystal that really has none."], "values": {"band_gap_eV": 1.93, "gap_type": "indirect", "valence_top_at": "near k = (0.17, 0.43, −0.21)", "conduction_bottom_at": "Γ", "least_direct_gap_eV": 2.09, "least_direct_gap_at": "Γ", "band_gap_with_spin_orbit_eV": 1.84, "sizes_of_the_largest_moments_within_atomic_spheres_μB": {"Mn": 2.72, "Ni": 1.69}}, "structure": {"cell": {"a": 5.359, "b": 5.621, "c": 9.37, "beta": 124.76}, "sites": [["Bi", "4e", 0.2352, 0.0555, 0.7427], ["Ni", "2a", 0, 0, 0], ["Mn", "2d", 0.5, 0, 0.5], ["O", "4e", 0.1703, 0.1891, 0.4659], ["O", "4e", 0.2588, 0.7195, 0.4526], ["O", "4e", 0.3441, 0.0288, 0.2589]], "relaxed_in": "r²SCAN+U (U = 2.4 eV on Ni and 1.7 eV on Mn)", "starting_structure": "a calculated one from the Materials Project"}, "ground_state": {"method": "r²SCAN+U", "program": "dft", "energy_above_hull_meV_per_atom": 19, "band_gap_eV": 1.1, "band_gap_with_spin_orbit_eV": 1.02, "magnetic_order": "ferromagnetic"}, "notes_on_the_results": {"notes": ["Both edges belong to the majority spin.", "The gap with spin–orbit coupling is HSE06's, less the 0.09 eV that the coupling takes from the gap in r²SCAN+U on this structure."]}, "run_times": {"this_property": ["HSE06 single point with band energies (20 atoms, 36 k-points, bands at 5 k-points, spin-polarised): 6.6 min on 16 vCPUs (Intel Xeon)."]}}